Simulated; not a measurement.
{"title": "On α-AlF₃(01-12) at its sixfold site, Zn(C₂H₅)₂ hands one C₂H₅ to one Al atom, and leaves with one of the surface's halogen atoms", "sort": "barrier of a ligand exchange", "process": "A model of a step in thermal atomic layer etching. Materials and reagents are varied systematically, so this pair needn't be a known or workable etch.", "equation": "F* + Zn(C₂H₅)₂ → C₂H₅* + ZnF(C₂H₅)", "notation": "A star marks what is bound to the surface. Each gas is the one written molecule, though some would condense or form dimers, as those of Al and Ga do strongly.", "surface": "α-AlF₃(01-12) at its sixfold site. The reacting atom is one of the top Al atoms, chosen for its bonds to F. It starts with 6 F as neighbours, of which 1 F is terminal. Only paths that hand the ligand to that atom were searched.", "series": [{"series": "On fluorides and fluorinated surfaces, Zn(C₂H₅)₂ hands one C₂H₅ to a metal atom, and leaves with one of the surface's halogen atoms", "what_changes": "the surface", "here": "α-AlF₃(01-12) at its sixfold site"}, {"series": "On surfaces of AlF₃, Zn(C₂H₅)₂ hands one C₂H₅ to a metal atom, and leaves with one of the surface's halogen atoms", "what_changes": "the face or the site", "here": "α-AlF₃(01-12) at its sixfold site"}, {"series": "On α-AlF₃(01-12) at its sixfold site, ZnL₂ hands one L to one Al atom, and leaves with one of the surface's halogen atoms", "what_changes": "the ligand L", "here": "C₂H₅"}], "method": {"slab": "The slab was cut from the crystal, at r²SCAN+rVV10's lattice, as a stoichiometric and nonpolar one whose ending the learned potential PET-MAD chose. Both its sides were relaxed in r²SCAN+rVV10 before its lowest atoms were held. For this record DFT relaxed all but the 56 held atoms of the slab's 192 (Al₄₈F₁₄₄), in a periodic cell of 13.87 by 13.87 Å at 88° (1.92 nm²) that is 27.5 Å high.", "dft": "Plane-wave PAW DFT, with a cutoff of 570 eV (around which the plane waves fade out), the Γ point alone, Gaussian smearing of 0.02 eV and a dipole correction. Each gas is one molecule in a box, at the same cutoff. Structures were converged on r²SCAN+rVV10's own forces, to 0.03 eV/Å unless a doubt says otherwise, by our optimiser, in which a learned potential only chooses the next point. Each energy is then a single point with a search for lower electronic states, magnetic ones included. The values in HSE06-D3(BJ), rev-vdW-DF2, RPBE and ωB97M-V are such single points on r²SCAN+rVV10's structures, and not those methods' own minima or saddles. RPBE has no dispersion term, so can put a state that dispersion binds, as it does a large adsorbed molecule, far too high.", "search": "Paths were searched with the potential PET-MAD (PET-MAD-S 1.6, learned from r²SCAN without spin), with D3(BJ) added. From 30 choices of reacting atoms it relaxed 336 poses with the bonds half made, tried to climb from 58 of them to saddles, and drove the bonds from 30 other starts, and found 17 paths, repeats included. The choices were of these sorts: Zn goes to a terminal F of the same Al atom; Zn goes to a bridging F of the same Al atom; Zn goes to a bridging F that isn't bonded to that Al atom; Zn goes to a terminal F that isn't bonded to that Al atom. 2 of the lowest paths were then tried in the DFT run that was kept. A path, or another reaction altogether, may exist. Where a path's products lie above its saddle, it was ranked mostly by their energy in the potential. DFT relaxed the adsorbed complex from a given start, which one of this case's own DFT runs had met and passed over.", "warnings": "The optimiser's points go through the program's interface for dynamics, which can warn of a trajectory's energy whenever the search jumps to an unrelated structure. A real change of electronic state at a given structure shows against its single point, and is then listed as a doubt."}, "known_errors": ["This sort missed our check against the temperatures at which chlorosilanes begin to exchange Cl for F on fluoride powders, which tests only an order. Over 14 cases, the path's highest point over the free reagent in r²SCAN+rVV10 put 16 of 22 like pairs (73%) in the measured order, where the mark was 75% and chance gives 50%. No other reagent or sort of surface was tested. Si(CH₃)₄, which doesn't react, lay above SiCl₄ on 5 of the 5 fluorides that have both values, where the mark was 5 of 6. No single step's measured barrier was found.", "A search with twice the effort and another seed led DFT to a highest saddle or a product over 0.1 eV lower in 8 of 28 repeated cases (by up to 1.19 eV), and to another sort of outcome in 3. On bare oxides alone, it found a lower one in 4 of 7. A finer k-mesh changed 14 cases' energies by 0.003 eV on average (0.4% of their mean size), and by at most 0.01.", "Molecules and crystals passed our check of the changes between like cases, against measured or tabulated enthalpies, which include the vibrations that these energies lack. r²SCAN+rVV10's mean errors, with their shares of the enthalpies' mean size, were 0.17 eV (5%) for 19 sublimations of halides, 0.10 eV (9%) for 13 gaseous dimers and adducts, 0.31 eV (33%) for 9 gas reactions that each exchange two to four F for Cl (half of it from InF₃ alone) and 0.33 eV (35%) for 4 reactions that form gaseous acetylacetonates. In the first two groups its values mostly lie above the enthalpies. On r²SCAN+rVV10's structures the four shares were 4, 8, 50 and 52% in HSE06-D3(BJ); 11, 10, 39 and 46% in rev-vdW-DF2; 43, 42, 41 and 53% in RPBE; 4, 5, 35 and 24% in ωB97M-V.", "Energies are electronic ones, extrapolated to no smearing, with no zero-point, thermal or entropy terms and no spin–orbit coupling. They hold for this slab and coverage, and the slab's size wasn't varied for this case.", "No deeper bound state was searched for in this case."], "reacting_bonds": {"where_the_product's_search_began": "Zn goes to a terminal F of the same Al atom", "bonds_to_form": ["C194–Al18", "Zn193–F178"], "bonds_to_break": ["Zn193–C194"], "bonds_free_to_break_or_stay": ["F178–Al18"]}, "outcome": "No path for this step was found, so the barrier is unknown. The search ended thus: “The search hadn't ended after 540 DFT calculations.” The product is the lowest that a separate search with the potential found, relaxed by DFT.", "values": [{"quantity": "barrier", "definition": "No path was found.", "eV": null}, {"quantity": "adsorption energy", "definition": "The energy of the adsorbed complex less that of the reactants apart. It's negative where the gas binds, before it reacts. Only places near the reacting sites were searched.", "eV": {"r²SCAN+rVV10": -1.41, "HSE06-D3(BJ)": -1.21, "rev-vdW-DF2": -0.99, "RPBE": 0.41, "ωB97M-V": -1.31}, "agreement": "The slab's 4 methods with dispersion agree on the sign, and span 0.42 eV, or 30% of r²SCAN+rVV10's value. RPBE, without dispersion, has the opposite sign to r²SCAN+rVV10."}, {"quantity": "reaction energy", "definition": "The energy of the products apart less that of the reactants apart. It's negative where the step releases energy.", "eV": {"HSE06-D3(BJ)": 0.81, "rev-vdW-DF2": 0.78, "RPBE": 0.94, "ωB97M-V": 0.83}}, {"quantity": "reaction energy once the surface has settled", "definition": "The same equation's energy, with the surface after in the lowest form that a separate search found for the ligand on that atom. It was relaxed by DFT, at a cutoff of 570 eV throughout, and no path to it was calculated. This record's doubts don't cover that form.", "eV": {"r²SCAN+rVV10": 0.75, "rev-vdW-DF2": 0.71, "HSE06-D3(BJ)": 0.74, "ωB97M-V": 0.72}}], "notes": ["DFT also converged a saddle of a proposed path, at -0.81 eV from the reactants apart, at which the C₂H₅ is on another Al."], "states": {"about": "All of these are r²SCAN+rVV10's, unless a key names another method. An atom's number is its place in the cell, and a bonded neighbour is any atom within about 1.3 times the sum of the covalent radii, which at a saddle can be a mere contact. Energies count from the surface before the step, with any arriving gas far away. Stiff vibrations are the harmonic ones above 1300 cm⁻¹, of the atoms around the reacting bonds alone. A slab's gap and edges are those of the whole thin slab at its k-points, surface states and underside included, so they aren't the material's own. Where a molecule has no bound empty level, its LUMO is a state of its box. The dipole is the whole cell's, and is positive where its positive end is on top.", "in_order": [{"state": "the surface before the step", "is": "a minimum", "lengths_Å": {"F178–Al18": 1.66}, "bonded_neighbours_Å": {"Al18": "F178 1.66, F65 1.83, F117 1.84, F105 1.85, F104 1.86, F61 1.90", "F178": "Al18 1.66"}, "bader_charges_e": {"Al18": 2.66, "F178": -0.87}, "gap_eV": {"r²SCAN+rVV10": 6.76, "HSE06-D3(BJ)": 8.19}, "band_edges_from_the_vacuum_eV": {"r²SCAN+rVV10": {"highest_filled": -10.18, "lowest_empty": -3.42}, "HSE06-D3(BJ)": {"highest_filled": -11.36, "lowest_empty": -3.17}}, "dipole_e_Å": 0.0}, {"state": "the arriving gas", "is": "a molecule of ZnC₄H₁₀", "lengths_Å": {"Zn193–C194": 1.93}, "bonded_neighbours_Å": {"Zn193": "C194 1.93, C201 1.93", "C194": "H196 1.10, H197 1.10, C195 1.53, Zn193 1.93"}, "bader_charges_e": {"Zn193": 0.78, "C194": -0.31}, "homo_lumo_gap_eV": {"r²SCAN+rVV10": 5.2, "HSE06-D3(BJ)": 5.56}}, {"state": "the adsorbed complex", "is": "a minimum off the path, the lowest that was found with the gas whole, which may lie at another site", "energy_eV": -1.41, "lengths_Å": {"Zn193–C194": 1.97, "H196–Al29": 1.97, "C194–Al29": 2.41}, "bonded_neighbours_Å": {"Al29": "F137 1.78, F117 1.78, F79 1.80, F80 1.81, F98 1.81, H196 1.97, C194 2.41", "Zn193": "C201 1.93, C194 1.97", "C194": "H197 1.09, H196 1.10, C195 1.53, Zn193 1.97, Al29 2.41", "H196": "C194 1.10, Al29 1.97"}, "bader_charges_e": {"Al29": 2.64, "Zn193": 0.9, "C194": -0.43, "H196": -0.1, "sum over the atoms from the gas": 0.11}, "gap_eV": {"r²SCAN+rVV10": 3.88, "HSE06-D3(BJ)": 4.66}, "dipole_e_Å": 0.77, "other_bonds_since_the_reactants": "Al29–C194 and Al29–H196 formed"}, {"state": "the surface after the step", "is": "a minimum", "lengths_Å": {"C194–Al18": 1.96}, "bonded_neighbours_Å": {"Al18": "F65 1.86, F117 1.87, F105 1.87, F104 1.89, F61 1.98, C194 1.96", "C194": "H197 1.10, H196 1.10, C195 1.54, Al18 1.96"}, "bader_charges_e": {"Al18": 2.58, "C194": -0.66}, "gap_eV": {"r²SCAN+rVV10": 4.1, "HSE06-D3(BJ)": 5.05}, "band_edges_from_the_vacuum_eV": {"r²SCAN+rVV10": {"highest_filled": -7.29, "lowest_empty": -3.19}, "HSE06-D3(BJ)": {"highest_filled": -7.99, "lowest_empty": -2.93}}, "dipole_e_Å": 0.25}, {"state": "the leaving gas", "is": "a molecule of ZnC₂H₅F", "lengths_Å": {"Zn193–F178": 1.74}, "stiff_vibrations_per_cm": [1447, 3026, 3066], "bonded_neighbours_Å": {"F178": "Zn193 1.74", "Zn193": "F178 1.74, C201 1.90"}, "bader_charges_e": {"F178": -0.72, "Zn193": 0.99}, "homo_lumo_gap_eV": {"r²SCAN+rVV10": 6.21, "HSE06-D3(BJ)": 6.72}}]}, "structures": {"about": "Positions in Å of the reacting groups and the atoms that hold them, with the vacuum along +z. The minima and saddles are r²SCAN+rVV10's. The slab is periodic in its plane, so two bonded atoms may be printed a cell apart.", "the surface before the step": "Al18 10.82 0.39 14.92; F61 11.07 0.00 13.07; F65 12.62 0.09 15.10; F104 11.20 2.14 14.41; F105 9.06 0.63 14.42; F117 10.52 -1.41 15.13; F178 10.53 0.82 16.49", "the surface after the step": "Al18 10.82 0.40 15.03; F61 11.05 0.03 13.10; F65 12.64 0.06 15.09; F104 11.22 2.16 14.46; F105 9.05 0.63 14.46; F117 10.53 -1.44 15.14; C194 10.50 0.84 16.90; C195 11.75 1.00 17.78; H196 9.89 1.76 16.98; H197 9.86 0.06 17.35; H198 11.50 1.25 18.82; H199 12.40 1.81 17.42; H200 12.35 0.09 17.80"}, "run_times": ["search for a molecule's low forms with the learned potential OrbMol-v2, 2 runs (9 to 15 atoms): 17 to 43 s each on 8 vCPUs (AMD EPYC, Intel Xeon).", "search for the step's paths with the learned potential PET-MAD and D3(BJ), 2 runs (207 atoms): 13,689 to 15,012 s each on 16 vCPUs (Intel Xeon).", "r²SCAN+rVV10 relaxation, with the learned potential PET-MAD choosing the steps, 13 runs (192 to 207 atoms): 77 to 425 s each on 16 vCPUs (AMD EPYC, AMD EPYC 9755, Intel Xeon).", "r²SCAN+rVV10 single point, with a search for lower electronic states, 13 runs (192 to 207 atoms): 75 to 361 s each on 16 vCPUs (AMD EPYC, AMD EPYC 9755, Intel Xeon, Intel Xeon 6975P-C).", "r²SCAN+rVV10 relaxation of a molecule in the DFT code, with the learned potential PET-MAD choosing the steps, 3 runs (9 to 15 atoms): 20 to 74 s each on 8 vCPUs (AMD EPYC, Intel Xeon).", "r²SCAN+rVV10 single point of a molecule in the DFT code, with a search for lower electronic states, 5 runs (9 to 15 atoms): 27 to 74 s each on 8 vCPUs (AMD EPYC, AMD EPYC 9755, Intel Xeon).", "r²SCAN+rVV10 search for saddles and their ends in the DFT code, with the learned potential PET-MAD choosing the steps, 2 runs (207 atoms): 13,690 to 27,482 s each on 16 vCPUs (AMD EPYC, AMD EPYC 9755).", "search for the lowest product with the learned potential PET-MAD and D3(BJ) (207 atoms): 780 s on 16 vCPUs (AMD EPYC).", "rev-vdW-DF2 single point of a molecule in the DFT code, with a search for lower electronic states, 4 runs (9 to 15 atoms): 21 to 61 s each on 8 vCPUs (AMD EPYC, AMD EPYC 9755, Intel Xeon).", "RPBE single point of a molecule in the DFT code, with a search for lower electronic states, 4 runs (9 to 15 atoms): 18 to 46 s each on 8 vCPUs (AMD EPYC, Intel Xeon).", "HSE06-D3(BJ) single point of a molecule in the DFT code, with a search for lower electronic states, 2 runs (9 to 15 atoms): 29 to 109 s each on 8 vCPUs (AMD EPYC 9755, Intel Xeon).", "ωB97M-V single point of a molecule in the DFT code, with a search for lower electronic states, 2 runs (9 to 15 atoms): 88 to 236 s each on 8 vCPUs (AMD EPYC, Intel Xeon).", "rev-vdW-DF2 single point, with a search for lower electronic states, 6 runs (192 to 207 atoms): 48 to 184 s each on 16 vCPUs (AMD EPYC, AMD EPYC 9755, Intel Xeon 6975P-C).", "RPBE single point, with a search for lower electronic states, 6 runs (192 to 207 atoms): 39 to 190 s each on 16 vCPUs (AMD EPYC, AMD EPYC 9755, Intel Xeon 6975P-C).", "HSE06-D3(BJ) single point, with a search for lower electronic states, 5 runs (192 to 207 atoms): 21 to 27 s each on one H100.", "ωB97M-V single point, with a search for lower electronic states, 2 runs (192 atoms): 36 to 45 s each on one H200.", "ωB97M-V single point, with a search for lower electronic states, 4 runs (198 to 207 atoms): 47 to 52 s each on one H100.", "r²SCAN+rVV10 force constants by finite differences in the DFT code, 4 runs (192 to 207 atoms): 500 to 3,168 s each on 16 vCPUs (AMD EPYC, Intel Xeon 6975P-C).", "r²SCAN+rVV10 force constants by finite differences in the DFT code, 2 runs (9 to 15 atoms): 141 to 978 s each on 8 vCPUs (AMD EPYC, Intel Xeon).", "search for low forms with the learned potential PET-MAD and D3(BJ), 3 runs (188 to 198 atoms): 3,066 to 5,615 s each on 16 vCPUs (AMD EPYC).", "search for low forms with the learned potential PET-MAD and D3(BJ) (192 atoms): 3,108 s on 32 vCPUs (Intel Xeon).", "HSE06-D3(BJ) single point, with a search for lower electronic states (192 atoms): 16 s on one H200.", "r²SCAN+rVV10 relaxation of a molecule in the DFT code, with the learned potential OrbMol-v2 choosing the steps, 2 runs (9 to 15 atoms): 21 s each on 16 vCPUs (AMD EPYC).", "HSE06-D3(BJ) single point of a molecule in the DFT code, with a search for lower electronic states, 2 runs (9 to 15 atoms): 10 to 13 s each on one H200.", "ωB97M-V single point of a molecule in the DFT code, with a search for lower electronic states, 2 runs (9 to 15 atoms): 15 to 20 s each on one H200."]}